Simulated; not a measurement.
{"fragment": "CH3CH2CHC", "formula": "C4H6", "face": "C54-TiSi₂(131)", "about": "Part of a network of reactions for the thermal atomic layer deposition of TiSi2 on itself. The slab was cut from the crystal at rev-vdW-DF2's lattice (a = 4.805, b = 8.267, c = 8.541 Å), and is 7.5 Å thick, with its lowest 50% of atoms held and Si and Ti outermost. In rev-vdW-DF2 its surface energy is 10% above that of the lowest face that was tried, (111), at chemical potentials midway between those of the film's equilibria with its two neighbouring solids. In rev-vdW-DF2's tests of this slab with Cl, CO and an adatom, a finer k-mesh than the energies' moved an energy of adsorption by up to 0.01 eV (0.8%), a wider cell (where the site was the same) by 0.008 eV (0.5%), and more held layers by 0.01 eV (0.7%), where the percentages are of those energies' mean size. By rev-vdW-DF2's static energies this ending would take up more Si even at the film's Si-poor limit, so a lone fragment here binds to a face that would probably be partly covered. The film is taken to be this form of the crystal, though it may grow in another, or be amorphous.", "method": "Plane-wave PAW DFT. rev-vdW-DF2 made the structures and vibrations, from starts that learned potentials proposed, and r²SCAN+rVV10, optB88-vdW and RPBE are single points on those structures. optB88-vdW is close kin to rev-vdW-DF2, so their agreement shows little, and RPBE has no dispersion, so it binds large fragments too weakly. A star marks what is adsorbed. Each fragment is alone in its cell on a clean face, where a film that grows is crowded and rough. Energies are electronic, with no zero-point energy unless they say so. The slab is Ti24Si48, with its lowest 36 atoms held, in a cell of 1.11 nm² by 25 Å, with a dipole correction. Its k-mesh is 2×2 shifted for structures and 3×3 shifted for energies, which are extrapolated from a Gaussian smearing of 0.2 eV. Each energy had a search for lower electronic states. rev-vdW-DF2's also tested for a magnet, and the other methods have spin only where it found one. Free molecules and solids were relaxed in rev-vdW-DF2 too, in cells and meshes of their own, and each method has one cutoff for them and the slab. Atoms count as bonded within 1.22 times the sum of their covalent radii plus 0.1 Å, and hollows of different stacking aren't told apart. Wavenumbers are with the slab held still, so by the reduced mass the stretch of a bond to one of its atoms is too low, by up to about half where that atom is much the lighter.", "search": "The learned potential PET-MAD relaxed 112 starts, which were made by docking it at random sites. It then tried 64 changes to the lowest. Another learned potential relaxed 144 more starts. DFT relaxed 5 of the proposed structures.", "known_errors": ["Against 9 binding energies of H, O and small molecules on Ru, Rh and Ir, derived from measurements, the mean absolute error was 0.33 eV (29% of the mean size) in rev-vdW-DF2, 0.49 (43%) in r²SCAN+rVV10, 0.33 (29%) in optB88-vdW and 0.29 (25%) in RPBE. In rev-vdW-DF2, all of them were too strong. RPBE's error is mostly that of NH₃ and two alkanes, which it binds too weakly or not at all. In rev-vdW-DF2, 7 differences between them of over 0.2 eV (0.61 on average) were 25% off, and 100% had the right sign. So rev-vdW-DF2 missed our pass mark (0.2 eV and 25%, with differences under 50% off and 85% right in sign). Trends between faces are barely tested. No measured case had a halogen, a precursor or a large ligand, or was on Mo or a compound.", "A random 75 early fragments were searched again, about three times as hard and from another seed. In rev-vdW-DF2 that found a state over 0.1 eV lower (3% of a mean formation energy) in 6 of them, by at most 0.8 eV. The larger ones among them had had about 50 to 65 starts on PET-MAD, where later ones have 112."], "formation_energy_eV": {"reaction": "4 CH4(g) → CH3CH2CHC* + 5 H2(g)", "rev-vdW-DF2": 2.64, "r²SCAN+rVV10": 3.03, "optB88-vdW": 2.61, "RPBE": 4.04, "range": "1.43 eV, 46% of their mean size (0.42 eV without RPBE)", "signs": "agree"}, "in_rev-vdW-DF2": {"bonded": "C to 2 Si and 1 Ti; C to 1 Ti; H to 1 Ti", "bonds_to_the_slab_Å": {"C1–Si(s)": [1.9, 1.9], "C1–Ti(s)": [2.23], "C2–Ti(s)": [2.5], "H8–Ti(s)": [2.14]}, "own_bonds_Å": {"C1–C2": 1.39, "C2–C4": 1.52, "C4–C7": 1.54}, "bader_charge_e": -1.65, "bader_charges_e": {"C1": -1.51, "C2": -0.14, "C4": 0.06, "C7": -0.03}, "work_function_eV": {"clean": 4.38, "with_it": 3.91}, "d_band_centre_of_the_bonded_atoms_when_clean_eV": 1.09, "largest_move_of_a_slab_atom_Å": 0.16, "wavenumbers_cm-1": "103 115 123 214 247 364 397 429 512 654 770 805 886 986 1017 1098 1229 1237 1292 1305 1407 1412 1418 1505 2728 2901 2909 2938 2983 2989", "poses_and_their_eV_above_it_on_the_structures_mesh": [["C to 2 Si and 1 Ti; C to 1 Ti; H to 1 Ti", 0.0], ["C to 1 Si and 2 Ti; C to 1 Ti (×2); H to 1 Ti", 0.16], ["C to 1 Si and 2 Ti; C to 1 Ti", 0.25], ["C to 1 Si and 2 Ti", 0.33]], "structure_Å": "C1 0.00 0.00 1.08; C2 0.44 1.07 1.86; H3 1.49 1.08 2.19; C4 -0.49 1.90 2.73; H5 -0.22 1.69 3.78; H6 -1.52 1.53 2.59; C7 -0.50 3.43 2.54; H8 -1.29 3.70 1.81; H9 0.50 3.82 2.26; H10 -0.80 3.96 3.46; Ti(s) 0.49 1.36 -0.61; Si(s) 1.04 -1.23 0.07; Si(s) -1.64 -0.07 0.13; Ti(s) -0.41 4.30 -0.04"}, "run_times": ["a search for a fragment's poses with the learned potential PET-MAD (82 atoms): 528 s on 16 vCPUs (AMD EPYC).", "relaxations with a learned potential, and not DFT (82 atoms): 30 s on one shared H100.", "rev-vdW-DF2 relaxation of a slab, 6 runs (72 to 82 atoms): 31 to 354 s each on 16 vCPUs (AMD EPYC, Intel Xeon).", "rev-vdW-DF2 single point on a slab, with a search for lower electronic states, 3 runs (72 to 82 atoms): 14 to 344 s each on 16 vCPUs (AMD EPYC).", "r²SCAN+rVV10 single point on a slab, with a search for lower electronic states, 2 runs (72 to 82 atoms): 97 to 104 s each on 16 vCPUs (AMD EPYC).", "optB88-vdW single point on a slab, with a search for lower electronic states, 2 runs (72 to 82 atoms): 31 to 36 s each on 16 vCPUs (AMD EPYC).", "RPBE single point on a slab, with a search for lower electronic states, 2 runs (72 to 82 atoms): 40 to 62 s each on 16 vCPUs (Intel Xeon).", "rev-vdW-DF2 force constants of an adsorbate by finite differences in the DFT code, 2 runs (82 atoms): 331 to 939 s each on 16 vCPUs (AMD EPYC, Intel Xeon)."]}